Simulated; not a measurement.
{"formula": "SrNiF6", "space_group": "R-3m", "property": "point defect", "of": {"defect": "F vacancy"}, "method": {"name": "r²SCAN supercell at one k-point, searched from several starting structures in PBEsol, corrected for its size, and set against HSE06's band edges", "program": "VASP 6.6.1, with our DFT code for the band edges and the permittivity, and pydefect 0.10.1 for the correction", "known_error": "Seven anion vacancies' levels were 0.6 eV from measured ones on average; formation energies were 0.5 eV off for Schottky and Frenkel pairs, nearly all in halides, and a like calculation of neutral oxygen vacancies was 0.8 eV off."}, "notes": ["Charges from +1 to −1 were calculated, in a supercell of 72 atoms whose images lie 9.7 Å apart. There, at one mean-value k-point, away from Γ, VASP relaxed four defect structures with PBEsol, and then, with r²SCAN, the best at each charge that the defect held. A relaxation stops, often at its first step in the second functional, once it is predicted to gain under 4 meV more in the first or 8 meV in the second, and that gain is counted. One that runs out of steps may have up to 50 meV left. The size correction (after Kumagai and Oba) uses a static permittivity of 7.5 to 10.2 by axis.", "F₂ is taken as no richer than at 1000 K and 1 bar, and all else is at 0 K.", "The remaining notes are on the crystal's structure and ground state.", "The gap of a halide in r²SCAN is typically 25 to 35% too narrow, by our tests."], "caution": "Some of these results are doubtful; see the notes after them.", "structure": {"cell": {"a": 7.106, "c": 6.625}, "sites": [["Sr", "3a", 0, 0, 0], ["Ni", "3b", 0, 0, 0.5], ["F", "18h", 0.115, 0.885, 0.6614]], "relaxed_in": "r²SCAN", "starting_structure": "a measured one from the Crystallography Open Database"}, "values": {"host_band_gap_eV": 3.94, "stable_charges": null, "transition_levels": [{"charges": "+1/0", "above_valence_band_eV": null, "below_conduction_band_eV": null}], "formation_energy_with_fermi_level_at_valence_band_top_eV": {"+1": null, "0": 0.68}, "formation_energy_with_fermi_level_in_mid_gap_eV": 0.68, "growth_for_these_energies": {"favours_the_defect": "most", "chemical_potentials_from_elements_at_0_K_eV": {"F": -1.14}, "in_equilibrium_with": ["solid SrNiF₅ (structure by analogy)"]}, "opposite_growth": {"chemical_potentials_from_elements_at_0_K_eV": {"F": -1.09}, "in_equilibrium_with": ["F₂ gas at 1000 K and 1 bar"], "adds_to_formation_energy_eV": 0.05}, "unpaired_electrons": {"+1": 0, "0": 1}}, "ground_state": {"method": "r²SCAN", "program": "our DFT code", "energy_above_hull_meV_per_atom": 0, "magnetic_order": "none"}, "notes_on_the_results": {"notes": ["Aligned by the mean electrostatic potential, HSE06's valence-band top lies 1.26 eV below r²SCAN's, and its conduction-band bottom 0.69 eV above r²SCAN's, whose gap is 1.98 eV with the supercell's settings. Unless it is said below, a deep level stays put while those edges move, so its depth changes by that edge's shift.", "At a charge of +1, its nearest Ni (at first 1.77 Å away) moves about 0.05 Å outwards. At a charge of 0, with one unpaired electron and 81% of the atoms' spin on one Ni, its nearest Ni (at first 1.77 Å away) moves about 0.05 Å outwards.", "The following capture's numbers are only for information, and aren't settled, since the energy of one of its two charges isn't. At a charge of +1 the defect can capture an electron from the conduction-band bottom, which frees 2.37 eV. The energy that the atoms then give to phonons is uncertain, since before they move the captured carrier may lie partly in a band, so it isn't given, and nor is what follows from it. Any error in HSE06's gap passes into these energies. The electron is taken from its band's edge, though by this method it first traps itself in this crystal, by 1.05 eV, which would lower the zero-phonon line by as much.", "This method gives each carrier all of its band edge's move from r²SCAN to HSE06, or none of it, though a carrier may really take a part. Carriers that several atoms near the defect share are given none, which may leave the calculated state too low at a charge of +1. Carriers in a wide orbital are given all of it, which raises the calculated state by 1.4 eV at a charge of −1, and may be too much. So the energy at a charge of +1 or −1 turns on that, and isn't settled. That leaves the list of stable charges and the level (+1/0) unsettled.", "These numbers aren't settled, and are only for information. The charges that came out stable are +1 and 0. With the Fermi level at the valence-band top, the formation energy came out at −0.88 eV at a charge of +1 and 5.98 eV at −1. Counted from the valence-band top, the runs put the level (+1/0) at 1.56 eV.", "The host's Ni may turn high-spin beside a defect, which wasn't sought, so lower states may have been missed. In such a compound of Ni, HSE06's gap may be too wide as well as too narrow, and the levels' depths err with it. The edges' error also passes into the formation energies of charged states, and of those with a shallow or localised carrier.", "The remaining notes are on the crystal's structure and ground state.", "An estimate puts this formula's other structure higher. It rests on a stored DFT result in our DFT code's r²SCAN."]}, "run_times": {"this_property": ["Our DFT code, r²SCAN single point (8 atoms, 100 k-points): 7 s on 4 vCPUs (AMD EPYC).", "Our DFT code, HSE06 single point with band energies (8 atoms, 5×5×5 k-mesh, bands at 3 k-points): 30 s on 16 vCPUs (AMD EPYC).", "Our DFT code, r²SCAN single point with band energies (8 atoms, 176 k-points, bands at 4 k-points): 6 s on 4 vCPUs (AMD EPYC).", "Our DFT code, r²SCAN DFPT Γ-point phonons, permittivity and Born charges with their ground state (8 atoms, 160 k-points, further k-points of its own for the field's response): 22 s on 16 vCPUs (AMD EPYC).", "pydefect, finite-size charge corrections, 5 runs: 2 to 3 s each on 4 vCPUs (AMD EPYC), summing to 13 s.", "Its runs, timed or not, include those on the perfect crystal, and any on an element, but not those behind its hull of competing phases."]}}